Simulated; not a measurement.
{"formula": "V2SiO5", "space_group": "Fddd", "property": "Bader charges", "method": {"name": "r²SCAN+U (U = 1 eV on V), with Bader's analysis of the density", "program": "our DFT code", "known_error": "In our tests on over 100 crystals, our DFT code's and VASP's mean charges of an element differed by 0.01 e in the median, and by about 0.3 e at most, in perchlorates, where our DFT code's match a calculation with all the electrons."}, "notes": ["Sites are numbered by element in the order of the structure's list, and are given only where an element's atoms differ by 0.05 e or more.", "A Bader charge is not an oxidation state: in a salt it's usually smaller, and in an alloy it also counts how the atoms share the space.", "Our own script averages the atoms' charges, and gives any maximum of the density on a bond between two like atoms of a non-metal or metalloid to those atoms.", "The remaining notes are on the crystal's structure and ground state.", "In our tests on oxides, the gap in r²SCAN with a U missed measured ones by 0.5 eV on average, and was about as often too wide as too narrow.", "r²SCAN+U can choose the wrong magnetic order, or give one to a crystal that really has none.", "With a U, an order of the d orbitals can distort a crystal far more than it really does."], "values": {"mean_charges_e": {"V": 1.99, "Si": 3.33, "O": -1.46}, "charges_of_unlike_sites_e": {"O1": -1.29, "O2": -1.51}, "mean_basin_volumes_Å3": {"V": 8.1, "Si": 2.8, "O": 14.2}}, "structure": {"origin_choice": 2, "cell": {"a": 7.503, "b": 7.689, "c": 12.448}, "sites": [["V", "16c", 0, 0, 0], ["Si", "8b", 0.125, 0.125, 0.625], ["O", "8a", 0.125, 0.125, 0.125], ["O", "32h", 0.003, 0.0004, 0.3042]], "relaxed_in": "r²SCAN+U (U = 1 eV on V)", "starting_structure": "a calculated one from the Alexandria database"}, "ground_state": {"method": "r²SCAN+U", "program": "our DFT code", "energy_above_hull_meV_per_atom": 0, "magnetic_order": "antiferromagnetic"}, "notes_on_the_results": {"notes": ["The remaining notes are on the crystal's structure and ground state.", "The crystal's relaxation began in space group I4_1/amd with 16 atoms in the primitive cell, and didn't keep that symmetry."]}, "run_times": {"this_property": ["Our DFT code, r²SCAN+U single point with Bader charges (16 atoms, 200 k-points, spin-polarised): 24 s on 16 vCPUs (AMD EPYC)."]}}